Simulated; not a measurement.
{"formula": "AcScZn2Al2", "space_group": "P-3m1", "property": "optical response and colour of a metal", "method": {"name": "r²SCAN", "program": "dft", "known_error": "In our tests on 21 metals, its reflectance near 633 nm missed the measured one by 4 percentage points in the median, but by 19 to 28 in copper, TiN and AuAl₂, and in an earlier test by 38 in VN."}, "notes": ["The spectrum is that of independent particles, without local fields or spin–orbit coupling. The free electrons' damping isn't calculated, but taken as 0.1 eV. The transitions between bands are smeared by 0.1 eV, and their lifetimes, which would smooth peaks and dips, are left out.", "A reflectance is a flat surface's at normal incidence, and the colour is that of its mirror reflection in daylight. They and ε are means over polarisations. The film is free-standing and has that mean ε, and the sunlight is AM1.5G. The sphere is far smaller than the wavelength, and a value for a range is a mean over photon energy. The dip is the lowest clear local minimum from 390 to 750 nm, and its place is only rough.", "These are the figures of the magnetic order that is given, and can change much with that order. The plasma energy and colour can be far off if the moments are false.", "The lowest plasmon is taken as the first energy at which ε₁ rises through zero with an ε₂ under 2, or under 5 if that zero is sharp. The strongest peak of energy loss can lie far higher. Over 8 eV ε₁ often grazes zero, so the plasmon can be many eV wide, and another zero could have counted. Its energy hasn't been tested against measurement."], "caution": "The crystal's structure or ground state is in some doubt; see the notes after the results.", "structure": {"cell": {"a": 4.434, "c": 7.707}, "sites": [["Ac", "1a", 0, 0, 0], ["Sc", "1b", 0, 0, 0.5], ["Zn", "2d", "1/3", "2/3", 0.3161], ["Al", "2d", "1/3", "2/3", 0.6977]], "relaxed_in": "r²SCAN", "starting_structure": "a calculated one from the Alexandria database"}, "values": {"unscreened_plasma_energy_of_free_electrons_eV": 3.9, "least_unscreened_plasma_energy_over_polarisations_eV": 2.26, "polarisation_of_plasmon_and_onset": "across c", "lowest_plasmon_eV": 12.51, "interband_onset_eV": null, "reflectance_percent": {"450 nm": 52, "550 nm": 51, "633 nm": 51, "650 nm": 51}, "permittivity_at_633_nm": {"ε1": 1.6, "ε2": 22}, "dip_in_reflectance": {"wavelength_nm": 740, "reflectance_percent": 50}, "interband_ε2": {"0.5 eV": 34, "0.75 eV": 25, "1 eV": 23, "1.25 eV": 19, "1.5 eV": 19, "2 eV": 21, "3 eV": 15, "5 eV": 7.7}, "colour_CIELAB": {"L*": 77, "a*": 1, "b*": -1, "C*": 1}, "sunlight_absorbed_by_an_opaque_piece_percent": 45, "daylight_through_a_10_nm_film_percent": 24, "width_of_hyperbolic_range_eV": 0.0, "absorption_of_a_small_sphere_in_water_um2_per_um3": {"400 to 700 nm": 14, "700 to 1350 nm": 6.6}, "mean_interband_ε2_from_800_to_2500_nm": 23}, "ground_state": {"method": "r²SCAN", "program": "dft", "energy_above_hull_meV_per_atom": 0, "magnetic_order": "ferromagnetic", "kind_of_order_is_decided_in_this_method": false}, "notes_on_the_results": {"notes": ["The free electrons' plasma energy is 3.90 eV (4.5 across c and 2.3 along c). The plasmon is given for light polarised across c, where the crystal conducts best. That polarisation's ε₁ first rises through zero at 1.42 eV, but with an ε₂ of 15 that is too damped to count as a plasmon. The lowest zero that is sharp, or has little loss, is the plasmon at 12.51 eV.", "For light polarised across c, the ε₂ of the transitions between bands is already over 1 at 0.3 eV, the lowest energy that is looked at, so no onset is given. A clear window, in which it stays under 1 just above the plasmon, is looked for only where the plasmon lies under 5 eV.", "At 633 nm, by axis, ε is 3.9 + 15i across c and −2.9 + 37i along c. Depending on the polarisation, it reflects 45% across c and 64% along c, a contrast of 20 points by the unrounded values.", "The absorption of a small sphere of it in water has no strong, clear peak between 0.5 and 5 eV, but rises to 65 μm² per μm³ by 5 eV. The sphere's plasmon needs ε₁ near −3.5 and a small ε₂.", "From 1.93 eV to 3.16 eV, ε₁ is negative for one polarisation and positive for another, and that is the widest of several such stretches. But to count as hyperbolic it has to be larger in size than ε₂ in both, and no such range is 0.05 eV wide. Within that stretch it comes nearest at 2.56 eV, where ε is 4.8 + 15i across c and −7.7 + 16i along c.", "The remaining notes are on the crystal's structure and ground state.", "The magnetic order is undecided, since the lowest states are too close to rank with confidence. DFT often gives a metal weak moments that the real one lacks, so this one's may not be real."]}, "run_times": {"this_property": ["r²SCAN single point with independent-particle optics (6 atoms, 847 k-points, 55 empty bands, k·p interpolation between the k-points, spin-polarised): 7.9 min on 4 vCPUs (AMD EPYC)."]}}